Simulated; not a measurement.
{"formula": "MnAu6In", "space_group": "C2/m", "property": "magnetic ground state among collinear orders", "method": {"name": "r²SCAN", "program": "dft", "known_error": "On metals of V to Ni other than oxides and halides in our tests, it told rightly whether a magnet has a net moment or is an antiferromagnet in 82 of 96, made strong magnets' net moments 14% too large on average, and gave moments to 13 of 22 that have no magnetic order. Its competing phases and elements may have used any of our builds. Put on one zero, their energies agreed within 0.13 meV per atom in nine of ten, but about one magnetic run in fifty ended in another state."}, "notes": ["The moments are spins alone, and a site's is that within a sphere whose radius is about 0.4 of its atom's shortest bond.", "The values with spin–orbit coupling rest on a further run, with no atom moved and the spins started along c. All the others leave it out.", "Moments that are too large can reverse the polarisation's sign, as they do in iron.", "In our tests r²SCAN made most magnetic metals' net moments too large, a few by over half. A weak moment can be several times too large, and even a large one may not be real."], "caution": "Some of these results are doubtful; see the notes after them.", "values": {"magnetic_order": "ferromagnetic", "kind_of_order_is_decided_in_this_method": false, "net_moment_μB_per_formula_unit": 4.41, "magnetisation_T": 0.36, "site_moments_μB": {"Mn": 4.34}, "spin_polarisation_at_fermi_level_percent": -7, "with_spin_orbit": {"sizes_of_spin_moments_μB": {"Mn": 4.34}, "net_spin_moment_μB_per_formula_unit": 4.47}, "without_it_on_the_same_k_points": {"sizes_of_spin_moments_μB": {"Mn": 4.35}, "net_spin_moment_μB_per_formula_unit": 4.5}, "list_of_orders": [{"order": "parallel spins", "energy_meV_per_magnetic_atom": 0}, {"order": "spins opposed in none of the Mn–Mn pairs at 4.13 Å, none at 5.06 Å and all at 7.78 Å", "energy_meV_per_magnetic_atom": 13.3}, {"order": "spins opposed in all of the Mn–Mn pairs at 4.13 Å, half at 5.06 Å and half at 7.78 Å", "energy_meV_per_magnetic_atom": 23}, {"order": "spins opposed in half of the Mn–Mn pairs at 4.13 Å, 1/4 at 5.06 Å and 1/4 at 7.78 Å", "energy_meV_per_magnetic_atom": 31}]}, "structure": {"cell": {"a": 9.264, "b": 4.099, "c": 8.283, "beta": 115.75}, "sites": [["Mn", "2a", 0, 0, 0], ["Au", "4i", 0.2424, 0, 0.3658], ["Au", "4i", 0.2571, 0, 0.8827], ["Au", "4i", 0.4976, 0, 0.2447], ["In", "2c", 0, 0, 0.5]], "relaxed_in": "r²SCAN", "starting_structure": "a calculated one from the Alexandria database"}, "ground_state": {"method": "r²SCAN", "program": "dft", "energy_above_hull_meV_per_atom": 16}, "notes_on_the_results": {"notes": ["By their coarse meshes of k-points, the list's energies can be several meV off.", "The polarisation is averaged over about 0.1 eV, and is negative since it favours the minority spin.", "The magnetic order is undecided, since the lowest states are too close to rank with confidence. One of them has opposed spins and no net moment, and the values are for another.", "This is the lowest state found from six collinear starts. The list's distances and energies, per Mn, are from rougher runs with fewer k-points, on the structure relaxed from parallel spins. With the two compared states relaxed and with the full k-points, the best other state lies 2.8 meV per Mn higher. The list leaves out further states, from +45 up."]}}